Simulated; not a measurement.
{"formula": "Cs2I4O11", "space_group": "P2_1/c", "property": "point defect", "of": {"defect": "S on O's site", "site": ["O", "4e", 0.3975, 0.0349, 0.6078]}, "method": {"name": "DD-RSH-CAM supercell at one k-point, with the atoms held where r²SCAN left them after a search in PBEsol, and corrected for its size", "program": "VASP 6.6.1, with our DFT code for the band gap and the permittivities, and pydefect 0.10.1 for the correction"}, "notes": ["VASP then ran DD-RSH-CAM on seven of the defect's structures and on the perfect cell, with the atoms held. Those are the states that were stable in r²SCAN or might become so, and the hybrid hasn't tested any other charge. The valence-band top is the perfect cell's highest level, moved by r²SCAN's step from its k-point to the true top, and the gap of 5.9 eV is DD-RSH-CAM's by our DFT code. These values leave out spin–orbit coupling, which narrows the ground state's gap by 0.07 eV. DD-RSH-CAM's share of exact exchange falls from 100% at short range to 29% at long range, which is the inverse of the crystal's electronic permittivity, and is half way between at 0.4 Å.", "In our tests on nine oxides of Zn, Cd or main-group metals, DD-RSH-CAM's gap was always wider than the measured one, by 0.7 eV on average. So this gap may be too wide, and levels may lie nearer one edge or both than is given.", "The remaining notes are on the crystal's structure and ground state.", "The gap in r²SCAN is typically 20 to 30% too narrow, by our tests."], "caution": "Some of these results are doubtful; see the notes after them.", "values": {"host_band_gap_eV": 5.87, "stable_charges": null, "transition_levels": [{"charges": "+4/+2", "above_valence_band_eV": 2.23, "below_conduction_band_eV": 3.64}, {"charges": "+2/0", "above_valence_band_eV": 2.36, "below_conduction_band_eV": 3.51}, {"charges": "0/-2", "above_valence_band_eV": null, "below_conduction_band_eV": null}]}, "structure": {"cell": {"a": 12.818, "b": 7.474, "c": 16.241, "beta": 121.85}, "sites": [["Cs", "4e", 0.1247, 0.2459, 0.0606], ["Cs", "4e", 0.37, 0.2474, 0.4288], ["I", "4e", 0.009, 0.5166, 0.2343], ["I", "4e", 0.2324, 0.7207, 0.731], ["I", "4e", 0.27, 0.7232, 0.4953], ["I", "4e", 0.4929, 0.037, 0.738], ["O", "4e", 0.0613, 0.7455, 0.7202], ["O", "4e", 0.0776, 0.5317, 0.8936], ["O", "4e", 0.1074, 0.1147, 0.2501], ["O", "4e", 0.1583, 0.6781, 0.6033], ["O", "4e", 0.1635, 0.548, 0.4208], ["O", "4e", 0.2371, 0.5387, 0.2347], ["O", "4e", 0.3286, 0.7066, 0.9201], ["O", "4e", 0.3867, 0.1142, 0.2433], ["O", "4e", 0.3975, 0.0349, 0.6078], ["O", "4e", 0.3979, 0.5791, 0.5774], ["O", "4e", 0.4109, 0.7452, 0.7521]], "relaxed_in": "r²SCAN", "starting_structure": "a measured one from the Crystallography Open Database"}, "ground_state": {"method": "r²SCAN", "program": "our DFT code", "energy_above_hull_meV_per_atom": 0, "magnetic_order": "none"}, "notes_on_the_results": {"notes": ["Charges from +4 to −2 were calculated, in a supercell of 136 atoms whose images lie 14.8 Å apart. There, at one mean-value k-point, away from Γ, VASP relaxed 27 defect structures with PBEsol, and then, with r²SCAN, the best at each charge that the defect held. A relaxation stops, often at its first step in the second functional, once it is predicted to gain under 4 meV more in the first or 8 meV in the second, and that gain is counted. One that runs out of steps may have up to 50 meV left. The size correction (after Kumagai and Oba) uses a static permittivity of 9 to 34 by axis. Of three sites it is on the one that is lowest at a charge of 0, by 0.09 and 0.47 eV in PBEsol. Its other charges were started only there, and on another site its levels may differ. Of the eleven sites that O has, only three were calculated.", "The study in r²SCAN has these doubts. At a charge of −2, but for the move of the conduction-band bottom to HSE06's, electrons are bound hardly more deeply than in the perfect crystal, if at all, and may lie on the host. So that charge isn't counted. Whether a charge more negative than 0 is stable isn't known, since that turns on an energy that this method can't give. The hybrid ran only on its structures, so a level beside a charge of −2 isn't settled here either.", "As the Fermi level rises through the gap, the defect's charge seems to go from +4 to +2, then 0, then −2. (+4/+2) lies 2.23 eV above the valence-band top and 3.64 eV below the conduction-band bottom. It takes more than one electron at once (negative U), and there the charge +3 lies 0.13 eV higher. (+2/0) lies 2.36 eV above the valence-band top and 3.51 eV below the conduction-band bottom. It takes more than one electron at once (negative U), and there the charge +1 lies 0.55 eV higher. (0/−2) isn't settled, and came out 3.68 eV above the valence-band top and 2.19 eV below the conduction-band bottom. It takes more than one electron at once (negative U), and there the charge −1 lies 0.27 eV higher.", "Counting from the valence-band top, the study from r²SCAN's energies, in HSE06's gap of 4.3 eV, has (+4/+2) at 1.19 eV; (+2/0) at 1.40 eV; (0/−2) at 2.78 eV. That puts (+4/+2) 3.14 eV, (+2/0) 2.93 eV and (0/−2) 1.55 eV below HSE06's conduction-band bottom. Not all of that study's levels are settled.", "At a charge of 0, it has 1 I at 2.25 Å, where O had 1 I at 1.80 Å, and lies 0.3 Å off the site. At a charge of −2, it has 1 I at 2.30 Å, where O had 1 I at 1.80 Å, and lies 0.4 Å off the site, and 2 O atoms have moved 0.7 to 0.9 Å off their sites. At a charge of +2, it has 1 O at 1.65 Å, where O had 1 I at 1.80 Å (of which 1 I is now 2.91 Å away), and lies 1.1 Å off the site, and 2 O atoms have moved 0.7 to 0.9 Å towards the defect's site. At a charge of +4, with two unpaired electrons and 93% of the atoms' spin on one S and one O, it has 1 O at 1.48 Å, where O had 1 I at 1.80 Å (of which 1 I is now 3.29 Å away), and lies 1.4 Å off the site, and one I atom has moved 1.1 Å away from the defect's site.", "At a charge of +3, DD-RSH-CAM leaves a force of 3.4 eV/Å, net of any in the perfect cell, on an atom of a localised state that misses being stable by 0.13 eV, so that state might gain up to some tenths of an eV by relaxing.", "No charge more positive than +4 was calculated, though it may reach one, so a level may be missing. Each charge's spin was chosen at a k-point that splits degenerate levels, and in PBEsol unless another came close there, so a higher one may be the true one. An electron that might trap itself beside it wasn't sought. Only the nearest neighbours are listed, so longer bonds may be left out."], "on_the_method": {"known_error": "This sort of defect wasn't checked systematically, but donors' levels deeper than 0.1 eV were 0.4 eV from measured ones on average, and anion vacancies' 0.2 eV."}}, "run_times": {"this_property": ["Our DFT code, r²SCAN DFPT permittivity and Born charges with their ground state (68 atoms, 12 k-points, further k-points of its own for the field's response): 3.5 min on 16 vCPUs (Intel Xeon).", "Our DFT code, RPA@r²SCAN dielectric matrix at one q-point with its ground state (68 atoms, 2 k-points, 5,513 empty bands, 100 eV screening cutoff): 31 min on 16 vCPUs (Intel Xeon).", "Our DFT code, DD-RSH-CAM single point (68 atoms, 4 k-points): 13 min on 32 vCPUs (Intel Xeon).", "Our DFT code, DD-RSH-CAM's screened stand-in single point with band energies (68 atoms, 4 k-points, bands at 2 k-points): 12 min on 32 vCPUs (Intel Xeon).", "Our DFT code, r²SCAN single point (68 atoms, 12 k-points): 31 s on 16 vCPUs (Intel Xeon).", "Our DFT code, HSE06 single point with band energies (68 atoms, 4 k-points, bands at 2 k-points): 6.9 min on 32 vCPUs (Intel Xeon).", "Our DFT code, r²SCAN single point with band energies (68 atoms, 16 k-points, bands at 4 k-points): 35 s on 16 vCPUs (Intel Xeon).", "Our DFT code, r²SCAN DFPT Γ-point phonons, permittivity and Born charges with their ground state (68 atoms, 12 k-points, further k-points of its own for the field's response): 17 min on 16 vCPUs (Intel Xeon).", "pydefect, finite-size charge corrections, 32 runs: 2 to 4 s each on 4 vCPUs (AMD EPYC), summing to 93 s.", "Its runs, timed or not, include those on the perfect crystal, and the semilocal search for the defect's structures."]}}